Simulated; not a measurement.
{"property": "how strain changes a point defect's energies", "host": "rock-salt TiN", "formula": "TiN", "defect": "O on a site of N", "symbol": "O_N", "method": "Plane-wave PAW DFT, in a supercell of 128 sites with 6×6×6 k-points, Methfessel–Paxton smearing of 0.2 eV and the defect's own symmetry, at 0 K and without vibrations, dispersion or spin–orbit coupling. It started on that site and was rattled and relaxed, and no other site was searched. PBEsol relaxed the atoms to 0.005 eV/Å without strain, and to 0.01 at each strain of the series. r²SCAN and RPBE each moved the atoms again, without strain. Each method has its own lattice and elastic constants, and its cutoff's middle is 510 eV in PBEsol, 570 eV in r²SCAN and 510 eV in RPBE. Each relaxed cell was searched for lower electronic states of that symmetry. A strained one starts from the unstrained structure and magnetic order, so another form may come lower under strain. Dipoles come from the stress less the perfect supercell's, averaged over the defect's own symmetry.", "known_error": "On about 4×4×4 k-points the main method (PBEsol, or RPBE in Fe, Co and Ni) missed 63 measured volumes of solutes and vacancies in elemental metals by just over 25% of their mean size on average, with every clear sign right, which narrowly fails a mark that was set beforehand. It was worst in iron and for both vacancies that were checked, whose contractions came out about twice the measured ones. No compound was checked. The series' departures from straight lines depend on the k-mesh, and are unsure.", "definitions": "Strain and stress are positive in tension. The conventional cell's a lies along x and its b in the plane of x and y, and tensors are listed as xx, yy, zz, yz, xz and xy. The elastic dipole is minus the formation energy's slope in the strain, with the atoms' chemical potentials fixed. The relaxation volume is that energy's slope in the pressure, where 1 Å³ is 6.24 meV/GPa. It's the crystal's change of volume at a fixed number of sites. An atom's listed neighbours are only its nearest, and may leave out bonds that are over about a tenth longer. Under biaxial strain the crystal is a film on the named plane with a free face, and under uniaxial stress a bar along the named direction with free sides, both by linear elasticity.", "notes": [], "host_crystal": {"space_group": "Fm-3m", "a_b_c_Å": {"PBEsol": [4.204, 4.204, 4.204], "r²SCAN": [4.232, 4.232, 4.232], "RPBE": [4.274, 4.274, 4.274]}, "volume_per_atom_Å3": {"PBEsol": 9.29, "r²SCAN": 9.47, "RPBE": 9.76}, "bulk_modulus_GPa": {"PBEsol": 301, "r²SCAN": 296, "RPBE": 262}, "elastic_constants_in_PBEsol_GPa": {"C11": 644, "C12": 129, "C44": 173}}, "structure_in_PBEsol": {"point_group_within_0.04_Å": "m-3m", "in_words": "One O has 6 Ti at 2.19 Å, and lies on a site of N, which in the perfect crystal has 6 neighbours at a mean 2.10 Å.", "nearest_atoms_Å": ["O 0.00 0.00 0.00", "Ti -2.19 0.00 0.00", "Ti 0.00 0.00 -2.19", "Ti 0.00 2.19 0.00", "Ti 0.00 -2.19 0.00", "Ti 0.00 0.00 2.19", "Ti 2.19 0.00 0.00"]}, "Bader_charges_and_volumes_in_PBEsol": "O -1.39 e and 10.5 Å³; the perfect host's N -1.73 e and 10.8 Å³; the perfect host's Ti +1.73 e and 7.8 Å³", "elastic_dipole_eV": {"PBEsol": [1.6, 1.6, 1.6, 0.0, 0.0, 0.0], "r²SCAN": [1.7, 1.7, 1.7, 0.0, 0.0, 0.0], "RPBE": [2.1, 2.1, 2.1, 0.0, 0.0, 0.0]}, "relaxation_volume_Å3": {"PBEsol": 0.8, "r²SCAN": 0.9, "RPBE": 1.3}, "slopes_of_the_formation_energy": {"meV_per_%_of_biaxial_strain": {"(0 0 1)": {"PBEsol": -25, "r²SCAN": -26, "RPBE": -33}}, "meV_per_%_of_strain_under_uniaxial_stress": {"[1 0 0]": {"PBEsol": -10, "r²SCAN": -11, "RPBE": -13}}}, "agreement_of_the_methods": "Each of the defect's volumes and slopes has 3 methods. Of the 3 that aren't close to zero, they agree on every sign, and their range is a median 24% of the largest size.", "series_in_PBEsol": {"hydrostatic_pressure": {"volume_change_%": [-1.5, 0.0, 1.5], "pressure_GPa": [4.67, 0.0, -4.36], "defect": {"change_in_formation_energy_meV": [23, 0, -24], "mean_distance_from_O_to_its_6_nearest_Ti_Å": [2.172, 2.187, 2.202]}}, "biaxial_strain_on_(0 0 1)": {"strain_%": [-2.0, -1.0, 0.0, 1.0, 2.0], "stress_GPa": [-16.43, -7.69, 0.0, 6.76, 12.67], "volume_change_per_unit_strain": 1.6, "defect": {"change_in_formation_energy_meV": [44, 24, 0, -27, -60], "mean_distance_from_O_to_its_6_nearest_Ti_Å": [2.157, 2.171, 2.187, 2.203, 2.22]}}, "uniaxial_stress_along_[1 0 0]": {"strain_%": [-1.0, 0.0, 1.0], "stress_GPa": [-6.35, 0.0, 5.67], "volume_change_per_unit_strain": 0.67, "defect": {"change_in_formation_energy_meV": [10, 0, -11], "mean_distance_from_O_to_its_6_nearest_Ti_Å": [2.18, 2.187, 2.193]}}}, "run_times": ["PBEsol relaxation, in the DFT code (128 atoms): 46 s on 32 vCPUs (AMD EPYC).", "PBEsol relaxation and search for lower states of the perfect supercell, in the DFT code (128 atoms): 64 s on 32 vCPUs (AMD EPYC).", "PBEsol relaxation and search for lower states, in the DFT code (128 atoms): 204 s on 32 vCPUs (AMD EPYC).", "PBEsol relaxations and searches for lower states under strain of the perfect supercell, in the DFT code, 3 runs (128 atoms): 137 to 483 s each on 32 vCPUs (AMD EPYC).", "PBEsol relaxations and searches for lower states under strain, in the DFT code, 3 runs (128 atoms): 514 to 1,223 s each on 32 vCPUs (AMD EPYC, Intel Xeon).", "r²SCAN relaxation and search for lower states of the perfect supercell, in the DFT code (128 atoms): 95 s on 32 vCPUs (AMD EPYC).", "r²SCAN relaxation and search for lower states, in the DFT code (128 atoms): 435 s on 32 vCPUs (AMD EPYC).", "RPBE relaxation and search for lower states of the perfect supercell, in the DFT code (128 atoms): 60 s on 32 vCPUs (AMD EPYC).", "RPBE relaxation and search for lower states, in the DFT code (128 atoms): 291 s on 32 vCPUs (AMD EPYC)."]}